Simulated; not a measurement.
{"formula": "LaCrO3", "space_group": "R-3c", "property": "magnetic ground state among collinear orders", "method": {"name": "r²SCAN+U (U = 1 eV on Cr)", "program": "dft", "known_error": "On oxides and halides with a U in our tests, it told rightly whether a magnet has a net moment or is an antiferromagnet in 158 of 184, missed measured ordered moments by 0.3 μB on average, and gave an order to 10 of 11 that really have none. Its competing phases and elements may have used one too. Put on one zero, their energies agreed within 0.13 meV per atom in nine of ten, but about one magnetic run in fifty ended in another state."}, "notes": ["The moments are spins alone, and a site's is that within a sphere whose radius is about 0.4 of its atom's shortest bond.", "In our tests on oxides, the gap in r²SCAN with a U missed measured ones by 0.5 eV on average, and was about as often too wide as too narrow."], "caution": "Some of these results are doubtful; see the notes after them.", "structure": {"cell": {"a": 5.534, "c": 13.298}, "sites": [["La", "6a", 0, 0, 0.25], ["Cr", "6b", 0, 0, 0], ["O", "18e", 0.438, 0, 0.25]], "relaxed_in": "r²SCAN+U (U = 1 eV on Cr)", "starting_structure": "a calculated one from the Materials Project"}, "values": {"magnetic_order": "antiferromagnetic", "kind_of_order_is_decided_in_this_method": true, "net_moment_μB_per_formula_unit": 0.0, "site_moments_μB": {"Cr": [2.37, -2.37]}, "list_of_orders": [{"order": "the ground state's order (spins opposed in all of the Cr–Cr pairs at 3.90 Å and none at 5.47 Å)", "energy_meV_per_magnetic_atom": -65}, {"order": "spins opposed in 2/3 of the Cr–Cr pairs at 3.90 Å and 2/3 at 5.47 Å", "energy_meV_per_magnetic_atom": -46}, {"order": "spins opposed in half of the Cr–Cr pairs at 3.90 Å and all at 5.47 Å", "energy_meV_per_magnetic_atom": -34}, {"order": "spins opposed in half of the Cr–Cr pairs at 3.90 Å and 1/3 at 5.47 Å", "energy_meV_per_magnetic_atom": -34}, {"order": "parallel spins", "energy_meV_per_magnetic_atom": 0}]}, "ground_state": {"method": "r²SCAN+U", "program": "dft", "energy_above_hull_meV_per_atom": 0}, "notes_on_the_results": {"notes": ["By their coarse meshes of k-points, the list's energies can be several meV off.", "Spins are opposed in all of the Cr–Cr pairs at 3.89 Å and in none at 5.46 Å. The spins form alternating (101) layers, 2.3 Å apart. The pairs that O bridges at over 140° are Cr–O–Cr at 3.89 Å (160°), all opposed.", "This is the lowest state found from seven collinear starts. The list's distances and energies, per Cr, are from rougher runs with fewer k-points, on the structure relaxed from parallel spins. With the two compared states relaxed and with the full k-points, this state lies 68 meV per Cr below parallel spins. The list leaves out further states, from −25 up."]}}